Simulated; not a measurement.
{"material": "amorphous In₆Ge₅Se₈₉", "nominal_atomic_percent": {"Ge": 5.0, "In": 6.0, "Se": 89.0}, "how_its_cells_were_made": "A learned potential (a NEP) cooled 6 melts of about 100 atoms (starting temperature 1200 K) at 0.7 K/ps, under 0.3 GPa, and another, PET-MAD, annealed them. VASP, in r²SCAN+rVV10 without spin, then relaxed each glass's atoms and volume at 0 K. The melts were cooled under a load, which was chosen to bring six trial glasses near their measured densities. So fast a quench leaves more disorder than a real glass has, and the composition may really crystallise or unmix.", "cell": "Number 2 of 6. One cell's values scatter about the glass's.", "atoms_in_the_cell": {"Ge": 5, "In": 6, "Se": 89}, "structure": {"method": "A learned potential's quench, last relaxed in r²SCAN+rVV10 by our DFT code.", "cubic_cell_side_angstrom": 14.469, "positions_angstrom": {"Ge": [[14.15, 10.73, 10.78], [13.26, 3.14, 9.96], [5.82, 3.84, 6.16], [8.09, 5.67, 2.22], [5.9, 1.25, 14.13]], "In": [[10.82, 6.87, 0.14], [11.31, 5.7, 10.08], [11.19, 12.76, 9.14], [7.74, 5.42, 8.77], [14.22, 13.3, 12.56], [10.07, 2.3, 7.88]], "Se": [[13.8, 5.26, 9.17], [11.61, 3.52, 11.62], [8.05, 7.89, 7.98], [3.46, 9.7, 5.89], [5.71, 8.15, 12.72], [7.57, 3.05, 11.54], [7.43, 9.86, 1.7], [7.26, 14.27, 12.81], [8.73, 1.54, 5.82], [1.77, 3.51, 2.74], [7.7, 8.94, 11.68], [2.77, 0.06, 0.98], [11.8, 7.44, 12.14], [14.24, 1.13, 4.11], [3.46, 4.38, 11.18], [10.14, 4.84, 7.84], [10.64, 11.6, 5.56], [5.3, 11.25, 6.29], [0.73, 1.86, 10.68], [6.24, 3.98, 2.02], [12.68, 11.49, 4.43], [14.26, 7.57, 1.59], [9.37, 10.34, 0.45], [1.86, 12.27, 7.55], [8.21, 5.29, 11.37], [4.23, 0.42, 11.0], [14.25, 3.68, 1.42], [0.3, 2.56, 13.93], [12.07, 14.35, 11.24], [0.51, 8.52, 10.58], [5.6, 14.25, 7.05], [3.97, 9.67, 12.34], [12.55, 2.83, 4.61], [5.12, 7.2, 9.49], [3.31, 9.99, 1.58], [8.72, 12.44, 9.98], [10.21, 8.24, 8.94], [4.51, 5.14, 0.79], [12.17, 8.63, 1.5], [3.82, 1.65, 13.01], [2.15, 13.26, 2.89], [5.27, 0.5, 4.75], [3.58, 14.36, 8.02], [5.25, 0.29, 1.69], [10.95, 13.43, 13.14], [12.5, 1.53, 8.34], [4.18, 11.13, 14.18], [13.06, 10.96, 12.85], [0.11, 13.85, 7.42], [1.84, 11.33, 5.37], [13.59, 4.36, 5.97], [1.48, 12.3, 10.9], [1.84, 9.06, 8.69], [0.09, 0.29, 0.23], [1.09, 1.04, 5.99], [7.26, 10.81, 5.16], [0.28, 5.97, 4.48], [6.98, 11.79, 3.0], [9.5, 8.22, 3.92], [12.96, 10.94, 8.73], [2.55, 2.87, 9.59], [10.84, 13.66, 6.68], [0.62, 7.71, 13.85], [4.11, 2.46, 5.19], [13.71, 6.13, 12.86], [1.35, 11.22, 1.97], [1.36, 7.4, 7.13], [7.22, 3.28, 14.26], [5.42, 13.08, 11.89], [12.24, 12.37, 2.28], [8.44, 10.85, 12.81], [7.95, 3.66, 5.09], [7.49, 7.0, 4.12], [10.02, 1.01, 14.01], [8.07, 0.06, 9.18], [4.46, 5.76, 5.73], [10.89, 6.86, 5.3], [10.06, 4.4, 2.67], [11.74, 8.2, 6.98], [6.06, 3.46, 8.44], [14.38, 8.1, 5.32], [9.38, 0.02, 1.56], [11.37, 0.04, 2.8], [5.24, 7.5, 7.09], [9.34, 1.68, 10.51], [2.91, 5.56, 2.41], [8.18, 6.91, 0.27], [11.1, 4.32, 0.55], [3.01, 6.43, 10.16]]}}, "density": {"method": "The volume that VASP's r²SCAN+rVV10 gave after the learned potential's quench.", "known_error": "It was about 4% under the measured density in 32 chalcogenide glasses and films.", "g_per_cm3": 4.43}, "thermal_conductivity": {"method": "Calculated by the harmonic theory of Allen and Feldman, in r²SCAN+rVV10 without spin, by our plane-wave PAW DFT code. That relaxed the cell's atoms again at its volume, to 0.003 eV/Å, and found its force constants by perturbation theory, at 300 eV and Γ. They were interpolated to 4×4×4 wavevectors, with the long-ranged forces of the Born charges. A mode's diffusivity sums its couplings to the others by the heat flux, and we gave that sum's delta function a Gaussian's standard deviation of 0.35 meV, which is four spacings of the lower half of the modes. The modes have Bose–Einstein statistics, and the structure is frozen at every temperature. Anharmonicity, the long free paths of sound waves, any electrons' heat and a film's interfaces are left out.", "known_error": "It usually reads low, and it failed its check on changes. For about 35 chalcogenide glasses and films at room temperature, it gave a median of about 0.75 of the measured value, and 0.6 to 1.15 for eight in ten. Most bulk selenides read about 0.7, as did Ge₂Sb₂Te₅, the best-measured film, while one laboratory's films and two Te-rich glasses mostly read high. It followed the changes among bulk Ge–Ga–Se glasses, but among like tellurides it did worse than assuming none. Other temperatures are unchecked, and many such glasses soften or crystallise below 600 K.", "at_300_k_w_per_m_k": 0.134, "along_x_y_and_z_at_300_k_w_per_m_k": [0.13, 0.125, 0.147], "by_temperature_w_per_m_k": {"100 K": 0.123, "150 K": 0.13, "200 K": 0.132, "250 K": 0.133, "300 K": 0.134, "400 K": 0.135, "500 K": 0.135, "600 K": 0.135}}, "dielectric_response": {"method": "Perturbation theory in r²SCAN+rVV10 by our DFT code, on one shifted k-point, with the ions' part from the harmonic modes at Γ. One soft mode can dominate that part in a cell.", "known_error": "These weren't checked against measurements, and defect levels in a quenched cell's gap can inflate them. In 99 chalcogenide cells the electronic constant was a median 6% above that of a method in VASP, and the static one 9%. In this cell, the program warned that the k-points may be too few for this response.", "electronic_dielectric_constant": 8.29, "static_dielectric_constant": 12.4, "mean_born_charges_e": {"Ge": 2.49, "In": 2.79, "Se": -0.33}}, "run_times": ["r²SCAN+rVV10 relaxation, perturbation theory with a field and Allen–Feldman sums in our DFT code (100 atoms): 1,652 s on 16 vCPUs (AMD EPYC)."]}